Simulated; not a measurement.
{"formula": "Ba3CuSb2O9", "space_group": "C2/m", "property": "effective masses", "method": {"name": "r²SCAN without spin–orbit coupling or phonons, as the bare bands' conductivity masses, averaged over each edge's carriers at 300 K", "program": "The DFT code and BoltzTraP2 26.3.1", "known_error": "We have no test on magnets, whose masses depend strongly on the functional."}, "notes": ["A carrier's mass is the harmonic mean over directions.", "The distance to the next band is the least at one k-point, among the states within 0.1 eV of the edge.", "The moments are held in their order, which a real crystal may have lost at 300 K. Another order, even of nearly the same energy, can halve or double a heavy mass.", "Values are capped at 50 mₑ. A heavier mass is only rough, and the interpolation's noise can make it far too light.", "The remaining notes are on the crystal's structure and ground state.", "r²SCAN can choose the wrong magnetic order, or give one to a crystal that really has none."], "caution": "Some of these results are doubtful; see the notes after them.", "structure": {"cell": {"a": 9.906, "b": 5.826, "c": 7.114, "beta": 92.2}, "sites": [["Ba", "2a", 0, 0, 0], ["Ba", "4i", 0.3355, 0, 0.3453], ["Cu", "2c", 0, 0, 0.5], ["Sb", "4i", 0.3297, 0, 0.8282], ["O", "2b", 0, 0.5, 0], ["O", "4e", 0.25, 0.25, 0], ["O", "4i", 0.1592, 0, 0.6755], ["O", "8j", 0.0933, 0.2584, 0.3222]], "relaxed_in": "r²SCAN", "starting_structure": "a calculated one from the Alexandria database"}, "values": {"electron_mass_mₑ": 0.36, "electron_masses_by_direction_mₑ": {"along b": 0.32, "at 13° from [10−1]": 0.34, "at 22° from the normal to the ab plane": 0.44}, "electron_density_of_states_mass_mₑ": 0.33, "effective_density_of_conduction_states_at_300_K_per_cm3": 4.8e+18, "distance_to_the_next_conduction_band_of_its_spin_eV": 0.23, "hole_mass_mₑ": 2.0, "hole_masses_by_direction_mₑ": {"along b": 0.72, "at 25° from [10−1]": 12, "at 6° from [101]": "over 50"}, "hole_density_of_states_mass_mₑ": 4.0, "effective_density_of_valence_states_at_300_K_per_cm3": 2e+20, "distance_to_the_next_valence_band_of_its_spin_eV": 0.45}, "ground_state": {"method": "r²SCAN", "program": "dft", "energy_above_hull_meV_per_atom": 7, "magnetic_order": "antiferromagnetic"}, "notes_on_the_results": {"notes": ["Holes: 0.72 mₑ along b, 11.9 at 25° from [10−1] and 120 at 6° from [101], with a harmonic mean of 2.03. Their density-of-states mass, with all bands and valleys, is 3.98 mₑ. At the edge's own wavevector, the next band of its spin lies 0.46 eV lower. Among the states within 0.1 eV of the edge, that vertical distance falls to about 0.45 eV.", "The gap of these bands, 0.33 eV, is well under HSE06's, 1.78, but HSE06 can overstate the gaps of such compounds, so either may be the nearer.", "The magnetic cell is twice as large as the crystal's primitive cell. That folds the bands, so the next band can be the same one, brought from another wavevector.", "The remaining notes are on the crystal's structure and ground state.", "The crystal's relaxation began in space group P-3m1 with 15 atoms in the primitive cell, and didn't keep that symmetry.", "Against the structure on which the magnetic orders were first compared, the lowest one's relaxation strains the crystal by up to 2.3% and shifts atoms by up to 0.11 Å.", "The ground state's band edges weren't searched for again with spin–orbit coupling, so its gap with that may be too wide.", "Without a U, the gap in r²SCAN of a compound with moments on an open d shell can be several times too narrow."]}, "run_times": {"this_property": ["r²SCAN single point with band energies, 6 runs (30 atoms, 288 k-points, spin-polarised): from 70 s (bands at 39 k-points) to 2.8 min (bands at 320 k-points) on 16 vCPUs (AMD EPYC), summing to 13 min.", "BoltzTraP2, band interpolation and Boltzmann transport (30 atoms, 8 bands, 628 irreducible k-points): 17 s on 4 vCPUs (AMD EPYC).", "Together these used 3.5 vCPU-hours."]}}